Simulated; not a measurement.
{"defect": "N in place of O", "passivant": "F", "place": "2.3 Å into the amorphous In₂O₃ from interface 1, amorphous In₂O₃ under amorphous HfO₂", "stack": "amorphous HfO₂ on amorphous In₂O₃", "series": ["F beside N on the O site of amorphous In₂O₃ in a stack of amorphous HfO₂ on amorphous In₂O₃, by its depth at interface 1, amorphous In₂O₃ under amorphous HfO₂"], "model": "The clean cell has 250 atoms and is 11.0 × 11.0 Å in the plane. It repeats 14 Å of amorphous In₂O₃ and 12 Å of amorphous HfO₂, with no vacuum. The periodic stack has 14 Å of amorphous In₂O₃ and 12 Å of amorphous HfO₂, with two abrupt interfaces and no hydrogen. Both glasses were melted and quenched together, with walls to keep their cations from mixing, on the learned potential NEP89, and then annealed on the learned potential PET-MAD, while a restraint kept the layers from polarising along the normal. This one was chosen from 8 that r²SCAN relaxed, by their energies, gaps, built-in fields and odd coordinations. r²SCAN aged it by keeping whichever of 420 local disturbances lowered it without ordering the glass further, and relaxed its atoms and its period at a fixed area. It is one model of many possible local structures.", "method": "Plane-wave PAW DFT in our DFT code, with waves that fade out about a cutoff of 510 eV and end at 561, the one k-point (¼, ¼, ¼) and 0.01 eV of Gaussian smearing. The meta-GGA r²SCAN and the screened hybrid HSE06 each relaxed all the atoms, at a fixed lattice. The learned potential PET-MAD, which knows no charge, relaxed 46 starts of the bare defect and 136 with the passivant, and proposed their forms. Rough neutral single points, and then the relaxed states' orbitals, suggested which charges could be stable with the Fermi level between about -0.3 and 2.3 eV on HSE06's scale below. No charge past ±4 was tried, nor past ±2 in a cell that differs from the clean one only by an O atom or an added H. This case is an exception, as its search went on to +7. r²SCAN relaxed the likeliest forms, and any that were built by rule, with the charge +7, +6, +5, +4, +3, +2, +1, 0 or −1 when bare and +6, +5, +4, +3, +2, +1, 0, −1 or −2 with the passivant. In each charge that the bare defect or the passivated one held, it also relaxed any new form among the lowest two that another learned potential found from those forms and 32 or more distortions. For the bare and the passivated defect that search had two rounds, whose starts and forms are counted together, repeats included. The second had more and other distortions, and handed up to twice as many forms to r²SCAN. Since the first binding energies suggested that the two cells had settled differently, each was then also started from the other's stable states, with the passivant taken out or put in as ions. In the end, in the model of the images, one Gaussian and its dipole were replaced, unless that gave a lower energy, by three Gaussian charges of either sign, at the defect's centre and 4 Å above and below it, which add up to its own and are fitted to the far atoms' potential. The forms were then ranked again. HSE06 relaxed the lowest of them, and further starts. Each charge's lowest state was then solved again with a free spin and a search for lower electronic states. A charge counts only if it stays at the defect, and its periodic images are removed by this study's own solution of Komsa and Pasquarello's model for layered dielectrics. The single points are only of the charges that HSE06 holds. So small a cell can't show a shallow level. A layer's band edges are calculated apart, in the same functional on a k-mesh, and lined up by the potential at its inner atoms. They are the bulk material's, and lack a thin layer's confinement, though a monolayer's are those of the lone sheet. A crystal's have r²SCAN's shift from spin–orbit coupling, which nothing else has, and a glass's lie in the tails of its bands. No energy has vibrations or temperature.", "known_errors": "Against 10 measured activation energies of H₂'s reaction with dangling bonds and of the H's loss, with zero-point terms, HSE06 was 0.35 eV off on average (16% of their size). That missed our marks, but beat predicting no change between like cases. The others' mean misses were: HISS 0.36 eV (17%), r²SCAN 0.39 eV (18%). At the Si and Ge of a channel, its barriers counted from H₂ in the gas were on average 0.33 eV too low (21%), and its energies to free an H atom 0.48 eV too high (18%). Some of the measured barriers count from H₂ dissolved in the oxide, which could move that first error by 0.1 eV (6%) either way. Those are all in Si, SiGe, SiC or SiO₂, and no other material's, passivant's or step's energy was checked. r²SCAN's anharmonic X–H stretches were on average 2.6% from 12 measured ones, some of them on free surfaces. That failed our check, as it did no better between like cases than predicting no change. Against 10 measured levels of dangling bonds at Si and SiC under SiO₂, HSE06 was 0.58 eV off on average (28% of the gap). That failed our check, as it did no better between like cases than predicting no change. On Si its +1/0 levels were on average 0.31 eV too low (28%), and its 0/−1 levels 0.13 eV too high (12%). On SiC those of a C adatom over a second-layer C, which may not be the measured centre, were 2.01 eV too high (62%). Against 46 measured levels of main-group defects in bulk crystals, placed in the middle of such stacks' channels, HSE06 gave a value for 43, and was 0.13 eV off on average (7% of the gap). That missed our marks, but beat predicting no change between like cases. Against 24 measured levels of transition metals placed likewise, HSE06 was 0.18 eV off on average (13% of the gap). That passed our check. Against 9 measured levels in insulators, which are less surely assigned, HSE06 gave a value for 7, and was 0.54 eV off on average (8% of the insulator's calculated gap), mostly too low. That missed our marks, but beat predicting no change between like cases. Against 36 measured valence offsets at insulators, HSE06 was 0.73 eV off on average (36% of their size), mostly too low. That missed our marks, but beat predicting no change between like cases. HSE06's isotropic hyperfine couplings were a median of 22% from 9 measured ones. That missed our marks, but beat predicting no change between like cases. A 4×4 k-mesh moved r²SCAN's formation energies of seven defects by up to 0.03 eV (about 1%) in a stack on Si that is 12 Å wide, and a Si vacancy's by 0.18 eV (about 5%) in one of 11 Å. The search for forms had one round unless the method says two, and it can miss a lower one, above all in a glass. After one round, a harder search put some charge over 0.1 eV lower in r²SCAN in 18 of 70 random defects, by 0.55 eV on average (19% of those formation energies) and up to 1.3. After two, a third round did so in 8 of 50 others, by 0.47 eV on average (23% of those formation energies) and up to 1.0. A state with fewer than two unpaired electrons had our DFT code's light search for lower electronic states, and its standard one lowered none of 180 such states. In 139 defects, VASP's r²SCAN levels on the same structures differed by 0.02 eV on average (0.8% of the first layer's HSE06 gap). In 73 cases drawn at random, a wider search from another seed found a passivated form over 0.1 eV lower in r²SCAN for 21, by up to 3.44 eV (74% of its binding energy). In 69 cases, VASP's r²SCAN binding energy on the same structures differed by 0.03 eV on average (0.5%).", "notes": ["The lone interstitial: In HSE06's charge −1 it brings the new bonds In3–F251, In5–F251, In12–F251, In28–O125 and In51–O61. Charge +1 is lower in part of the gap, with holes in a new bond between two of the stack's anions beside the F. At the valence edge only the ion is used, since such a glass can trap holes in that way by itself.", "At a level outside the gap of amorphous In₂O₃, one of the two charges would in time give its carrier to those bands. It stays at the defect here, since this thin cell's gap is wider or its own atoms hold it.", "Bare: In HSE06 these atoms have left their sites in the clean stack, by up to 3.5 Å: in charge +7 and +6, N251, O61, O96 and O111; in charge +5 and +4, N251 and In29; in charge +3, +2 and +1, N251; in charge −1, O220. The energies and levels of such a charge include that rearrangement.", "Bare: In charge +4 and +3 the atoms ended in different forms in HSE06 and r²SCAN, so part of their difference is one of structure.", "Bare: In HSE06's charge +7 and +6 the stack has rebonded well beyond the defect, and an atom over 5 Å away has moved by over 1 Å. Its energy and levels include that rearrangement.", "Bare: In HSE06 the far atoms' potential fits the model of charge +7 poorly, so its correction is less sure.", "Bare: A level within about 1 eV of an edge of amorphous In₂O₃ may be that of a carrier which the glass traps by itself, beside the defect.", "Bare: In charge +7 it lies 3.8 Å into the amorphous In₂O₃ from interface 1, amorphous In₂O₃ under amorphous HfO₂.", "Bare: In charge +6 it lies 3.8 Å into the amorphous In₂O₃ from interface 1, amorphous In₂O₃ under amorphous HfO₂.", "With the passivant: In HSE06 these atoms have left their sites in the clean stack, by up to 3.5 Å: in charge +6 and +5, N251, In44, O96 and O111; in charge +4, +3 and +2, N251, In5, O96 and O111; in charge +1, N251 and O220; in charge 0, N251; in charge −1 and −2, In5, In44 and O220. The energies and levels of such a charge include that rearrangement.", "With the passivant: In charge +6, +2 and +1 the atoms ended in different forms in HSE06 and r²SCAN, so part of their difference is one of structure.", "With the passivant: In HSE06's charge +5 and 0 the stack has rebonded well beyond the defect, and an atom over 5 Å away has moved by over 1 Å. Its energy and levels include that rearrangement.", "With the passivant: In HSE06 the far atoms' potential fits the model of charge +6 poorly, so its correction is less sure.", "With the passivant: A level within about 1 eV of an edge of amorphous In₂O₃ may be that of a carrier which the glass traps by itself, beside the defect.", "With the passivant: In charge +5 it lies 4.7 Å into the amorphous In₂O₃ from interface 1, amorphous In₂O₃ under amorphous HfO₂.", "With the passivant: In charge −1 it lies 3.7 Å into the amorphous In₂O₃ from interface 1, amorphous In₂O₃ under amorphous HfO₂.", "With the passivant: In charge −2 it lies 3.6 Å into the amorphous In₂O₃ from interface 1, amorphous In₂O₃ under amorphous HfO₂.", "With the passivant: In r²SCAN charge +2 has another spin than in HSE06.", "The interstitial F that some binding energies count from isn't at the named place in every charge. In HSE06 its charge −1 lies 3.2 Å into the amorphous In₂O₃."], "conventions": "Edges, levels and orbitals count from each functional's own valence edge of amorphous In₂O₃, where that layer comes nearest to the bare defect, though a lone interstitial inside that layer counts from the edge at its own place. A built-in field makes that edge vary with depth, which moves any energy that changes the charge. A binding energy is what it takes to remove the passivant, and a reaction energy is negative where passivation gives energy off. An energy at an edge or at mid-gap has the Fermi level there in amorphous In₂O₃, and each defect in its lowest held charge. Atoms keep their numbers in the clean stack, added ones follow those, and z runs across the layers. Each near atom is at its periodic image nearest the defect, so a bond may cross the cell's edge. An IAO charge is an atom's charge in our DFT code's intrinsic atomic orbitals.", "band_edges_eV": {"HSE06": {"amorphous In₂O₃": {"valence": 0.0, "conduction": 2.04}, "amorphous HfO₂": {"valence": -0.26, "conduction": 5.29}}, "HISS": {"amorphous In₂O₃": {"valence": 0.0, "conduction": 2.96}, "amorphous HfO₂": {"valence": -0.28, "conduction": 6.07}}, "TASK": {"amorphous In₂O₃": {"valence": 0.0, "conduction": 2.02}, "amorphous HfO₂": {"valence": -0.26, "conduction": 5.06}}, "r²SCAN": {"amorphous In₂O₃": {"valence": 0.0, "conduction": 1.12}, "amorphous HfO₂": {"valence": -0.25, "conduction": 4.19}}}, "binding_energy_eV": {"against a free F atom": {"with both in charge +6": {"HSE06": 4.44, "HISS": 4.51, "r²SCAN": 4.64}, "with both in charge +5": {"HSE06": 3.02, "HISS": 3.4, "r²SCAN": 3.06}, "with both in charge +4": {"HSE06": 4.8, "HISS": 5.19, "r²SCAN": 4.87}, "with both in charge +3": {"HSE06": 5.29, "HISS": 5.62, "r²SCAN": 5.38}, "with both in charge +2": {"HSE06": 3.91, "HISS": 4.21, "r²SCAN": 4.08}, "with both in charge +1": {"HSE06": 4.19, "HISS": 4.51, "r²SCAN": 4.32}, "with both in charge 0": {"HSE06": 4.08, "HISS": 4.29, "r²SCAN": 4.11}, "with both in charge −1": {"HSE06": 3.08, "HISS": 3.44, "r²SCAN": 3.47}, "at the valence edge": {"HSE06": 3.37, "HISS": 3.04, "r²SCAN": 4.06}, "at mid-gap": {"HSE06": 4.18, "HISS": 4.61, "r²SCAN": 4.62}, "at the conduction edge": {"HSE06": 4.75, "HISS": 4.32, "r²SCAN": 4.93}}, "against interstitial F, as found at one place 5.8 Å into the amorphous In₂O₃": {"at the valence edge, with that as the fluoride ion": {"HSE06": 2.18}, "at the conduction edge, with that as the fluoride ion": {"HSE06": 1.52, "r²SCAN": 1.5}}}, "reaction_energy_at_mid-gap_eV": {"exchanging atoms with F₂ molecules": {"HSE06": -3.4, "HISS": -3.96, "r²SCAN": -3.77}, "from HF, giving off 1/2 H₂": {"HSE06": -0.49, "HISS": -0.92, "r²SCAN": -0.95}}, "effect on the gap of amorphous In₂O₃": {"bare, it has a deep level in the gap; with the passivant, it has a deep level in the gap": ["HSE06", "HISS", "TASK", "r²SCAN"]}, "lowest_held_charges_as_the_Fermi_level_rises_through_that_gap": {"bare": {"HSE06": ["+7", "+5", "+4", "+2"], "HISS": ["+7", "+5", "+4", "+2", "−1"], "TASK": ["+5", "+4", "+2", "0", "−1"], "r²SCAN": ["+5", "+4", "+2"]}, "passivated": {"HSE06": ["+6", "+4", "+3"], "HISS": ["+6", "+4", "+3", "−2"], "TASK": ["+4", "+3", "−2"], "r²SCAN": ["+4", "+3"]}}, "charge_transition_levels_eV": {"bare": {"+7/+5": {"HSE06": 0.53, "HISS": 1.1, "r²SCAN": -0.39}, "+5/+4": {"HSE06": 1.65, "HISS": 2.07, "TASK": 0.98, "r²SCAN": 0.81}, "+4/+3, which are never the lowest together in HSE06": {"HSE06": 2.1, "HISS": 2.44, "TASK": 1.2, "r²SCAN": 1.32}, "+4/+2": {"HSE06": 1.8, "HISS": 2.25, "r²SCAN": 0.99}, "+3/+2, which are never the lowest together in HSE06": {"HSE06": 1.49, "HISS": 2.07, "r²SCAN": 0.67}, "+2/+1, which are never the lowest together in HSE06": {"HSE06": 2.13, "HISS": 2.69, "r²SCAN": 1.37}, "+2/−1": {"HSE06": 2.1, "HISS": 2.67, "TASK": 1.26, "r²SCAN": 1.26}, "+1/0, which are never the lowest together in HSE06": {"HSE06": 2.28, "HISS": 2.76, "TASK": 1.06, "r²SCAN": 1.22}, "0/−1, which are never the lowest together in HSE06": {"HSE06": 1.89, "HISS": 2.55, "TASK": 1.29, "r²SCAN": 1.2}}, "passivated": {"+6/+4": {"HSE06": 0.64, "HISS": 1.06, "TASK": -0.15, "r²SCAN": -0.29}, "+5/+4, which are never the lowest together in HSE06": {"HSE06": -0.14, "HISS": 0.27, "TASK": -0.9, "r²SCAN": -1.0}, "+4/+3": {"HSE06": 1.61, "HISS": 2.01, "TASK": 0.91, "r²SCAN": 0.8}, "+3/+2, which are never the lowest together in HSE06": {"HSE06": 2.88, "HISS": 3.48, "TASK": 2.17}, "+3/−2": {"HSE06": 2.29, "HISS": 2.87, "TASK": 1.37, "r²SCAN": 1.43}, "+2/+1, which are never the lowest together in HSE06": {"HISS": 2.38, "TASK": 0.65, "r²SCAN": 1.14}, "+1/0, which are never the lowest together in HSE06": {"HSE06": 2.39, "HISS": 2.99, "TASK": 1.76}, "0/−1, which are never the lowest together in HSE06": {"HSE06": 2.89, "HISS": 3.39, "TASK": 1.48}, "−1/−2, which are never the lowest together in HSE06": {"HSE06": 1.45, "TASK": 0.77, "r²SCAN": 0.77}}}, "agreement_of_the_functionals": {"spread_of_the_binding_energy_at_mid-gap": "0.44 eV, or 11% of HSE06's binding energy", "all_give_the_reaction_with_the_elements_one_sign": true}, "bare_at_mid-gap_in_HSE06": [{"charge": "+5", "net_spin_moment_mu_B": 0, "atoms": [{"atom": "N251", "bonds_angstrom": {"O112": 1.236, "O87": 1.237, "In29": 2.454}, "bond_angles_degrees": [117.2, 118.5, 124.2], "iao_charge": 0.38}, {"atom": "In1", "bonds_angstrom": {"O57": 2.059, "O90": 2.088, "O70": 2.162, "O115": 2.308, "O225": 2.309}, "iao_charge": 1.22, "iao_charge_in_the_clean_stack": 1.2}, {"atom": "O91", "bonds_angstrom": {"In17": 2.131, "In29": 2.222, "In18": 2.321, "Hf146": 2.328}, "bond_angles_degrees": [90.0, 90.7, 95.5, 103.3, 105.6, 160.2], "iao_charge": -0.83, "iao_charge_in_the_clean_stack": -0.82}, {"atom": "In2", "bonds_angstrom": {"O54": 2.097, "O223": 2.12, "O67": 2.121, "O122": 2.267, "O73": 2.279, "O216": 2.421}, "iao_charge": 1.27, "iao_charge_in_the_clean_stack": 1.25}, {"atom": "O79", "bonds_angstrom": {"In8": 2.082, "In48": 2.148, "In4": 2.15}, "bond_angles_degrees": [107.6, 108.4, 122.4], "iao_charge": -0.8, "iao_charge_in_the_clean_stack": -0.79}, {"atom": "In8", "bonds_angstrom": {"O79": 2.082, "O57": 2.094, "O96": 2.166, "O115": 2.212, "O239": 2.258}, "iao_charge": 1.22, "iao_charge_in_the_clean_stack": 1.21}, {"atom": "O112", "bonds_angstrom": {"N251": 1.236, "In18": 2.368}, "bond_angles_degrees": [107.7], "iao_charge": -0.32, "iao_charge_in_the_clean_stack": -0.81}, {"atom": "In12", "bonds_angstrom": {"O111": 2.028, "O107": 2.044, "O220": 2.098, "O61": 2.144}, "bond_angles_degrees": [83.7, 88.3, 97.8, 102.3, 150.6, 151.7], "iao_charge": 1.25, "iao_charge_in_the_clean_stack": 1.23}], "new_bonds_angstrom": {"In2–O216": 2.42, "In11–O83": 2.2, "In13–O174": 2.2, "In16–O184": 2.32, "In23–O78": 2.18, "In29–O91": 2.22, "In29–O106": 2.32, "In29–O116": 2.2, "In29–O201": 2.33, "In29–N251": 2.45, "In44–O117": 2.33, "In44–O233": 2.26, "O87–N251": 1.24, "O112–N251": 1.24, "Hf138–O227": 2.42}, "broken_bonds_angstrom": {"In1–O91": 2.56, "In2–O79": 2.85, "In8–O112": 2.68, "In12–O87": 2.93, "In13–O90": 2.76, "In20–O117": 3.12, "In23–O96": 2.99, "In23–O111": 3.21, "In29–O87": 3.31, "In29–O112": 3.23, "In44–O112": 3.03, "In47–O87": 2.66, "In52–O233": 2.8, "Hf138–O184": 2.91}, "largest_move_of_a_host_atom_angstrom": {"within 5 Å": 1.84, "beyond": 0.91}, "localised_orbitals": [{"eV": 2.6, "spin": "both", "filling": 0.0, "share_on_the_near_atoms": 0.88, "largest_shares": {"N251": 0.42, "O112": 0.19, "O87": 0.18}}], "included_correction_for_periodic_images_eV": 1.33}], "passivated_in_HSE06": [{"charge": "+6", "net_spin_moment_mu_B": 0, "atoms": [{"atom": "N251", "bonds_angstrom": {"O111": 1.208, "O96": 1.247, "O220": 1.264}, "bond_angles_degrees": [118.2, 120.6, 121.1], "iao_charge": 0.77}, {"atom": "F252", "bonds_angstrom": {"In12": 2.078, "In21": 2.15}, "bond_angles_degrees": [135.2], "iao_charge": -0.52}, {"atom": "In1", "bonds_angstrom": {"O57": 2.024, "O90": 2.06, "O70": 2.104, "O115": 2.231, "O225": 2.473}, "iao_charge": 1.24, "iao_charge_in_the_clean_stack": 1.2}, {"atom": "O91", "bonds_angstrom": {"In17": 2.107, "In29": 2.16, "Hf146": 2.188, "In18": 2.463}, "bond_angles_degrees": [81.0, 93.7, 100.4, 101.4, 138.2, 152.5], "iao_charge": -0.81, "iao_charge_in_the_clean_stack": -0.82}, {"atom": "In2", "bonds_angstrom": {"O223": 2.078, "O122": 2.208, "O67": 2.217, "O216": 2.243, "O54": 2.273, "O73": 2.352}, "iao_charge": 1.27, "iao_charge_in_the_clean_stack": 1.25}, {"atom": "O79", "bonds_angstrom": {"In48": 2.094, "In8": 2.124, "In4": 2.132}, "bond_angles_degrees": [103.4, 103.5, 128.2], "iao_charge": -0.82, "iao_charge_in_the_clean_stack": -0.79}, {"atom": "In5", "bonds_angstrom": {"O202": 2.03, "O173": 2.083, "O128": 2.133, "O107": 2.137, "O61": 2.225}, "iao_charge": 1.22, "iao_charge_in_the_clean_stack": 1.2}, {"atom": "O239", "bonds_angstrom": {"In8": 2.049, "In11": 2.057, "In44": 2.111}, "bond_angles_degrees": [107.1, 107.4, 131.2], "iao_charge": -0.82, "iao_charge_in_the_clean_stack": -0.82}], "new_bonds_angstrom": {"In2–O216": 2.24, "In5–O107": 2.14, "In8–O64": 2.36, "In12–O96": 2.3, "In12–F252": 2.08, "In13–O174": 2.19, "In16–O184": 2.24, "In21–F252": 2.15, "In23–O78": 2.17, "In24–O197": 2.17, "In29–O91": 2.16, "In44–O89": 2.48, "In44–O202": 2.11, "In49–O54": 2.23, "In50–O240": 2.1, "In51–O61": 2.23, "O96–N251": 1.25, "O111–N251": 1.21, "Hf138–O227": 2.35, "Hf168–O244": 2.53, "O220–N251": 1.26}, "broken_bonds_angstrom": {"In1–O91": 2.84, "In2–O79": 3.0, "In5–O239": 4.22, "In7–O84": 2.52, "In8–O96": 5.15, "In8–O115": 2.54, "In12–O111": 3.24, "In12–O220": 3.22, "In13–O90": 3.04, "In14–O54": 3.41, "In15–O96": 3.8, "In15–O111": 5.09, "In19–O209": 2.73, "In23–O96": 3.31, "In23–O111": 4.33, "In24–O61": 3.92, "In24–O202": 3.65, "In29–O87": 2.88, "In37–O240": 3.24, "In39–O109": 2.94, "In42–O81": 2.81, "In44–O96": 4.08, "In49–O194": 2.74, "In51–O111": 2.84, "O107–Hf139": 2.99, "O129–Hf131": 3.19, "Hf138–O184": 3.0, "Hf166–O197": 3.36, "Hf169–O183": 3.55}, "largest_move_of_a_host_atom_angstrom": {"within 5 Å": 3.18, "beyond": 0.91}, "localised_orbitals": [{"eV": 2.6, "spin": "both", "filling": 0.0, "share_on_the_near_atoms": 0.69, "largest_shares": {"N251": 0.26, "O111": 0.15, "O96": 0.1, "O220": 0.1}}], "included_correction_for_periodic_images_eV": 2.3}, {"charge": "+5", "net_spin_moment_mu_B": 1, "atoms": [{"atom": "N251", "bonds_angstrom": {"O111": 1.271, "O220": 1.311, "O96": 1.351}, "bond_angles_degrees": [110.4, 115.2, 118.7], "iao_charge": 0.57}, {"atom": "F252", "bonds_angstrom": {"In8": 2.301, "In23": 2.308, "In15": 2.32}, "bond_angles_degrees": [92.0, 99.6, 140.7], "iao_charge": -0.53}, {"atom": "In1", "bonds_angstrom": {"O57": 2.017, "O70": 2.108, "O90": 2.115, "O225": 2.224, "O115": 2.244}, "iao_charge": 1.24, "iao_charge_in_the_clean_stack": 1.2}, {"atom": "O91", "bonds_angstrom": {"In17": 2.095, "In29": 2.213, "In18": 2.304, "Hf146": 2.341}, "bond_angles_degrees": [83.6, 91.3, 96.2, 100.8, 142.7, 158.1], "iao_charge": -0.83, "iao_charge_in_the_clean_stack": -0.82}, {"atom": "In5", "bonds_angstrom": {"O202": 2.028, "O173": 2.086, "O107": 2.097, "O128": 2.12, "O61": 2.335}, "iao_charge": 1.23, "iao_charge_in_the_clean_stack": 1.2}, {"atom": "O239", "bonds_angstrom": {"In11": 2.023, "In8": 2.04, "In44": 2.093}, "bond_angles_degrees": [110.7, 112.1, 137.1], "iao_charge": -0.82, "iao_charge_in_the_clean_stack": -0.82}, {"atom": "In7", "bonds_angstrom": {"O85": 2.14, "O115": 2.176, "O88": 2.187, "O61": 2.208, "O121": 2.307}, "iao_charge": 1.27, "iao_charge_in_the_clean_stack": 1.23}, {"atom": "O84", "bonds_angstrom": {"In24": 2.106, "In47": 2.11, "In13": 2.224}, "bond_angles_degrees": [92.7, 111.2, 111.8], "iao_charge": -0.82, "iao_charge_in_the_clean_stack": -0.8}], "new_bonds_angstrom": {"In2–O216": 2.36, "In5–O107": 2.1, "In8–O64": 2.28, "In8–F252": 2.3, "In12–O96": 2.11, "In13–O115": 2.23, "In15–F252": 2.32, "In16–O184": 2.2, "In21–O96": 2.32, "In23–O78": 2.27, "In23–F252": 2.31, "In24–O197": 2.27, "In29–O91": 2.21, "In44–O89": 2.46, "In44–O202": 2.11, "In49–O54": 2.28, "In50–O240": 2.1, "In51–O61": 2.29, "O96–N251": 1.35, "O111–N251": 1.27, "Hf138–O227": 2.39, "Hf168–O244": 2.54, "O220–N251": 1.31}, "broken_bonds_angstrom": {"In1–O91": 2.86, "In5–O239": 3.93, "In7–O84": 2.53, "In8–O96": 4.61, "In8–O115": 3.67, "In12–O220": 3.67, "In14–O54": 3.4, "In15–O96": 4.15, "In15–O111": 4.22, "In23–O96": 4.53, "In23–O111": 4.04, "In24–O61": 3.93, "In24–O202": 3.57, "In37–O240": 3.23, "In42–O81": 2.85, "In44–O96": 3.32, "In51–O111": 2.92, "O107–Hf139": 3.02, "O129–Hf131": 3.07, "Hf138–O184": 2.96, "Hf147–O185": 2.95, "Hf166–O197": 3.35, "Hf169–O183": 3.54}, "largest_move_of_a_host_atom_angstrom": {"within 5 Å": 3.54, "beyond": 1.06}, "hirshfeld_spins": {"N251": 0.44, "O111": 0.2, "O220": 0.13, "O96": 0.11}, "hyperfine_couplings_MHz": [{"atom": "N251", "isotope": "N-14", "isotropic": 135.7, "principal_values": [105.3, 105.5, 196.3]}, {"atom": "In12", "isotope": "In-115", "isotropic": 148.8, "principal_values": [142.1, 143.0, 161.3]}, {"atom": "O111", "isotope": "O-17", "isotropic": -43.6, "principal_values": [-116.6, -8.6, -5.5]}, {"atom": "O220", "isotope": "O-17", "isotropic": -56.5, "principal_values": [-103.2, -35.2, -31.3]}], "localised_orbitals": [{"eV": -0.55, "spin": "up", "filling": 1.0, "share_on_the_near_atoms": 0.86, "largest_shares": {"N251": 0.32, "O111": 0.21, "O220": 0.15, "O96": 0.13}}, {"eV": 2.57, "spin": "down", "filling": 0.0, "share_on_the_near_atoms": 0.49, "largest_shares": {"N251": 0.2, "O111": 0.08, "O220": 0.06, "O96": 0.05}}], "included_correction_for_periodic_images_eV": 1.52}, {"charge": "+4", "net_spin_moment_mu_B": 0, "atoms": [{"atom": "N251", "bonds_angstrom": {"O111": 1.208, "O220": 1.254, "In12": 2.309}, "bond_angles_degrees": [112.3, 116.8, 121.2], "iao_charge": 0.36}, {"atom": "F252", "bonds_angstrom": {"In12": 2.119, "In21": 2.169, "In44": 2.272}, "bond_angles_degrees": [94.9, 96.8, 130.7], "iao_charge": -0.5}, {"atom": "In1", "bonds_angstrom": {"O57": 2.002, "O90": 2.034, "O225": 2.158, "O70": 2.172}, "bond_angles_degrees": [78.5, 98.8, 101.0, 101.5, 108.3, 152.2], "iao_charge": 1.24, "iao_charge_in_the_clean_stack": 1.2}, {"atom": "O91", "bonds_angstrom": {"In17": 2.09, "In29": 2.187, "Hf146": 2.215}, "bond_angles_degrees": [93.5, 99.0, 135.8], "iao_charge": -0.82, "iao_charge_in_the_clean_stack": -0.82}, {"atom": "O115", "bonds_angstrom": {"In7": 2.084, "In8": 2.101, "In18": 2.128}, "bond_angles_degrees": [102.8, 116.8, 119.7], "iao_charge": -0.82, "iao_charge_in_the_clean_stack": -0.81}, {"atom": "In2", "bonds_angstrom": {"O223": 2.102, "O54": 2.118, "O67": 2.122, "O216": 2.257, "O122": 2.313, "O73": 2.354}, "iao_charge": 1.26, "iao_charge_in_the_clean_stack": 1.25}, {"atom": "O79", "bonds_angstrom": {"In8": 2.082, "In4": 2.103, "In48": 2.104}, "bond_angles_degrees": [105.9, 112.2, 116.3], "iao_charge": -0.82, "iao_charge_in_the_clean_stack": -0.79}, {"atom": "In5", "bonds_angstrom": {"O202": 2.023, "O173": 2.067, "O128": 2.135, "O107": 2.208, "O61": 2.21}, "iao_charge": 1.21, "iao_charge_in_the_clean_stack": 1.2}], "new_bonds_angstrom": {"In2–O216": 2.26, "In5–O107": 2.21, "In12–O96": 2.33, "In12–N251": 2.31, "In12–F252": 2.12, "In13–O174": 2.19, "In21–F252": 2.17, "In24–O197": 2.32, "In29–O91": 2.19, "In44–F252": 2.27, "In51–O61": 2.24, "O111–N251": 1.21, "Hf138–O227": 2.6, "O220–N251": 1.25}, "broken_bonds_angstrom": {"In1–O91": 2.6, "In1–O115": 2.99, "In2–O79": 3.07, "In5–O239": 4.49, "In8–O96": 3.98, "In12–O111": 2.98, "In12–O220": 3.15, "In13–O90": 3.12, "In15–O111": 4.99, "In18–O91": 2.99, "In23–O111": 4.24, "In24–O61": 3.8, "In39–O109": 2.77, "In51–O111": 3.12, "O129–Hf131": 3.15, "Hf166–O197": 3.23, "Hf169–O183": 3.46}, "largest_move_of_a_host_atom_angstrom": {"within 5 Å": 2.54, "beyond": 0.74}, "localised_orbitals": [{"eV": 2.67, "spin": "both", "filling": 0.0, "share_on_the_near_atoms": 0.9, "largest_shares": {"N251": 0.42, "O111": 0.24, "O220": 0.17}}], "included_correction_for_periodic_images_eV": 1.1, "near_atoms_angstrom": {"N251": [-0.59, 0.75, -1.13], "F252": [0.93, -1.16, 0.28], "O220": [-1.46, 0.24, -0.39], "In12": [1.65, 0.64, -0.57], "In21": [-1.09, -1.9, 0.53], "O107": [0.91, 1.97, 0.84], "O111": [-0.87, 1.79, -1.68], "O113": [-0.76, -0.92, 2.46], "In44": [1.42, -2.5, -1.48], "In3": [-2.97, 1.89, 0.27], "O61": [2.08, 2.35, -1.73], "O225": [-3.01, -2.17, -0.07], "In5": [0.72, 3.65, -0.57], "O89": [-0.2, -3.48, 1.54], "O112": [2.96, -3.02, -0.19], "In29": [3.63, -1.79, 1.42], "Hf142": [0.78, -2.82, 3.24], "O173": [-1.12, 4.51, -0.15], "In17": [-4.29, -1.35, 1.49], "O217": [-3.42, 3.12, -1.26], "O128": [0.2, 4.2, -2.57], "O202": [1.79, 4.67, 0.81], "O116": [2.48, -3.81, 2.51], "In30": [-1.94, 4.38, -2.07], "In7": [3.99, 3.64, -1.67], "In1": [-4.06, -4.02, -0.4], "In18": [3.21, -4.86, 0.78], "O70": [-3.02, -4.78, -2.15], "O57": [-5.27, -2.71, -1.31], "In8": [4.26, -3.79, -2.17], "O90": [-3.48, -5.12, 1.21], "O91": [5.44, -3.01, 1.47], "O73": [1.6, -1.81, -6.19], "Hf146": [-4.52, -4.26, 2.98], "O115": [4.37, -5.46, -0.9], "In48": [-4.96, -2.22, -4.7], "O223": [1.94, -4.45, -5.55], "O67": [4.43, -1.45, -5.84], "O79": [5.22, -4.03, -4.0], "In2": [3.45, -3.25, -6.38], "In4": [-4.21, -5.43, -4.05], "O122": [-5.28, -3.47, -6.74], "O216": [3.51, -2.27, -8.42], "O54": [3.61, -5.02, -7.54]}}, {"charge": "+3", "net_spin_moment_mu_B": 1, "atoms": [{"atom": "N251", "bonds_angstrom": {"O111": 1.31, "O220": 1.327, "In12": 2.211}, "bond_angles_degrees": [108.7, 109.5, 119.8], "iao_charge": 0.14}, {"atom": "F252", "bonds_angstrom": {"In12": 2.125, "In21": 2.18, "In44": 2.253}, "bond_angles_degrees": [94.3, 98.3, 123.5], "iao_charge": -0.5}, {"atom": "In1", "bonds_angstrom": {"O57": 2.008, "O90": 2.042, "O225": 2.151, "O70": 2.179}, "bond_angles_degrees": [78.5, 98.0, 99.9, 100.2, 109.5, 152.3], "iao_charge": 1.23, "iao_charge_in_the_clean_stack": 1.2}, {"atom": "O91", "bonds_angstrom": {"In17": 2.088, "In29": 2.191, "Hf146": 2.22}, "bond_angles_degrees": [93.7, 98.4, 137.0], "iao_charge": -0.83, "iao_charge_in_the_clean_stack": -0.82}, {"atom": "O115", "bonds_angstrom": {"In7": 2.102, "In8": 2.102, "In18": 2.14}, "bond_angles_degrees": [102.3, 113.6, 118.7], "iao_charge": -0.82, "iao_charge_in_the_clean_stack": -0.81}, {"atom": "In2", "bonds_angstrom": {"O223": 2.108, "O54": 2.117, "O67": 2.125, "O216": 2.284, "O122": 2.311, "O73": 2.351}, "iao_charge": 1.26, "iao_charge_in_the_clean_stack": 1.25}, {"atom": "O79", "bonds_angstrom": {"In8": 2.089, "In48": 2.105, "In4": 2.115}, "bond_angles_degrees": [106.2, 111.7, 114.6], "iao_charge": -0.82, "iao_charge_in_the_clean_stack": -0.79}, {"atom": "In5", "bonds_angstrom": {"O202": 2.044, "O173": 2.069, "O128": 2.187, "O61": 2.231, "O107": 2.278, "O111": 2.284}, "iao_charge": 1.23, "iao_charge_in_the_clean_stack": 1.2}], "new_bonds_angstrom": {"In2–O216": 2.28, "In3–O111": 2.35, "In5–O107": 2.28, "In5–O111": 2.28, "In12–O96": 2.4, "In12–N251": 2.21, "In12–F252": 2.12, "In13–O174": 2.23, "In21–F252": 2.18, "In24–O197": 2.41, "In29–O91": 2.19, "In44–F252": 2.25, "In51–O61": 2.23, "O111–N251": 1.31, "Hf138–O227": 2.58, "O220–N251": 1.33}, "broken_bonds_angstrom": {"In1–O91": 2.61, "In1–O115": 2.86, "In2–O79": 3.0, "In5–O239": 4.58, "In8–O96": 3.92, "In12–O111": 2.92, "In12–O220": 3.09, "In13–O90": 2.95, "In15–O111": 5.21, "In18–O91": 2.99, "In23–O111": 4.73, "In24–O61": 3.75, "In39–O109": 2.68, "In51–O111": 3.39, "O129–Hf131": 3.13, "Hf166–O197": 3.13, "Hf169–O183": 3.38}, "largest_move_of_a_host_atom_angstrom": {"within 5 Å": 2.88, "beyond": 0.65}, "hirshfeld_spins": {"N251": 0.52, "O111": 0.19, "O220": 0.17}, "hyperfine_couplings_MHz": [{"atom": "In12", "isotope": "In-115", "isotropic": 336.2, "principal_values": [319.8, 322.0, 366.7]}, {"atom": "N251", "isotope": "N-14", "isotropic": 53.8, "principal_values": [17.3, 18.4, 125.6]}, {"atom": "O111", "isotope": "O-17", "isotropic": -26.5, "principal_values": [-92.9, 5.4, 8.0]}, {"atom": "In5", "isotope": "In-115", "isotropic": 82.2, "principal_values": [76.9, 77.3, 92.4]}], "localised_orbitals": [{"eV": 0.68, "spin": "up", "filling": 1.0, "share_on_the_near_atoms": 0.94, "largest_shares": {"N251": 0.42, "O111": 0.23, "O220": 0.21}}, {"eV": 3.91, "spin": "down", "filling": 0.0, "share_on_the_near_atoms": 0.51, "largest_shares": {"N251": 0.23, "O111": 0.08, "O220": 0.08}}], "included_correction_for_periodic_images_eV": 0.64}, {"charge": "+2", "net_spin_moment_mu_B": 0, "atoms": [{"atom": "N251", "bonds_angstrom": {"O111": 1.426, "O220": 1.437, "In12": 2.149}, "bond_angles_degrees": [101.7, 103.1, 110.3], "iao_charge": -0.14}, {"atom": "F252", "bonds_angstrom": {"In12": 2.162, "In21": 2.177, "In44": 2.246}, "bond_angles_degrees": [94.1, 98.9, 115.0], "iao_charge": -0.5}, {"atom": "In1", "bonds_angstrom": {"O57": 2.008, "O90": 2.046, "O225": 2.158, "O70": 2.176}, "bond_angles_degrees": [77.9, 98.4, 98.6, 100.8, 110.6, 150.9], "iao_charge": 1.23, "iao_charge_in_the_clean_stack": 1.2}, {"atom": "O91", "bonds_angstrom": {"In17": 2.085, "In29": 2.21, "Hf146": 2.213}, "bond_angles_degrees": [93.6, 98.0, 138.5], "iao_charge": -0.83, "iao_charge_in_the_clean_stack": -0.82}, {"atom": "O115", "bonds_angstrom": {"In8": 2.11, "In7": 2.118, "In18": 2.147}, "bond_angles_degrees": [101.4, 111.9, 117.8], "iao_charge": -0.82, "iao_charge_in_the_clean_stack": -0.81}, {"atom": "In2", "bonds_angstrom": {"O223": 2.106, "O54": 2.119, "O67": 2.128, "O122": 2.3, "O216": 2.304, "O73": 2.346}, "iao_charge": 1.26, "iao_charge_in_the_clean_stack": 1.25}, {"atom": "O79", "bonds_angstrom": {"In8": 2.095, "In48": 2.107, "In4": 2.126}, "bond_angles_degrees": [106.9, 110.9, 113.6], "iao_charge": -0.82, "iao_charge_in_the_clean_stack": -0.79}, {"atom": "In5", "bonds_angstrom": {"O202": 2.051, "O173": 2.075, "O111": 2.178, "O128": 2.221, "O61": 2.237, "O107": 2.338}, "iao_charge": 1.22, "iao_charge_in_the_clean_stack": 1.2}], "new_bonds_angstrom": {"In2–O216": 2.3, "In3–O111": 2.24, "In5–O107": 2.34, "In5–O111": 2.18, "In12–N251": 2.15, "In12–F252": 2.16, "In13–O174": 2.26, "In21–F252": 2.18, "In24–O197": 2.49, "In29–O91": 2.21, "In44–F252": 2.25, "In51–O61": 2.23, "O111–N251": 1.43, "Hf138–O227": 2.58, "O220–N251": 1.44}, "broken_bonds_angstrom": {"In1–O91": 2.66, "In1–O115": 2.79, "In2–O79": 2.98, "In5–O239": 4.53, "In8–O96": 3.81, "In12–O111": 2.84, "In12–O220": 2.97, "In13–O90": 2.87, "In15–O111": 5.19, "In18–O91": 2.95, "In23–O111": 4.78, "In24–O61": 3.7, "In51–O111": 3.33, "O129–Hf131": 3.1, "Hf166–O197": 3.05, "Hf169–O183": 3.31}, "largest_move_of_a_host_atom_angstrom": {"within 5 Å": 2.91, "beyond": 0.69}, "localised_orbitals": [{"eV": 1.87, "spin": "both", "filling": 1.0, "share_on_the_near_atoms": 0.93, "largest_shares": {"N251": 0.47, "O220": 0.16, "O111": 0.16}}], "included_correction_for_periodic_images_eV": 0.29}, {"charge": "+1", "net_spin_moment_mu_B": 1, "atoms": [{"atom": "N251", "bonds_angstrom": {"O89": 1.339, "Hf142": 2.245, "In44": 2.378, "In21": 2.447}, "bond_angles_degrees": [67.8, 82.3, 104.9, 107.7, 127.1, 161.3], "iao_charge": -0.33}, {"atom": "F252", "bonds_angstrom": {"In12": 2.168, "In3": 2.193}, "bond_angles_degrees": [127.1], "iao_charge": -0.53}, {"atom": "In2", "bonds_angstrom": {"O223": 2.092, "O67": 2.102, "O54": 2.105, "O216": 2.228, "O73": 2.256, "O122": 2.409}, "iao_charge": 1.26, "iao_charge_in_the_clean_stack": 1.25}, {"atom": "O79", "bonds_angstrom": {"In48": 2.099, "In8": 2.108, "In4": 2.123}, "bond_angles_degrees": [98.3, 103.8, 133.6], "iao_charge": -0.83, "iao_charge_in_the_clean_stack": -0.79}, {"atom": "In3", "bonds_angstrom": {"O237": 2.044, "O217": 2.054, "O120": 2.123, "F252": 2.193, "O185": 2.255}, "iao_charge": 1.27, "iao_charge_in_the_clean_stack": 1.24}, {"atom": "O220", "bonds_angstrom": {"In12": 2.074, "In21": 2.081, "Hf139": 2.2}, "bond_angles_degrees": [103.3, 109.2, 139.8], "iao_charge": -0.84, "iao_charge_in_the_clean_stack": -0.84}, {"atom": "In7", "bonds_angstrom": {"O61": 2.103, "O115": 2.121, "O85": 2.127, "O84": 2.209, "O121": 2.323}, "iao_charge": 1.27, "iao_charge_in_the_clean_stack": 1.23}, {"atom": "O88", "bonds_angstrom": {"In47": 2.061, "In34": 2.209, "In46": 2.221, "In15": 2.29}, "bond_angles_degrees": [92.7, 99.8, 100.7, 110.9, 121.3, 127.9], "iao_charge": -0.81, "iao_charge_in_the_clean_stack": -0.82}], "new_bonds_angstrom": {"In2–O216": 2.23, "In3–F252": 2.19, "In8–O64": 2.15, "In12–F252": 2.17, "In13–O174": 2.43, "In17–O57": 2.35, "In21–O120": 2.2, "In21–N251": 2.45, "In35–O101": 2.38, "In38–O225": 2.09, "In44–N251": 2.38, "In46–O88": 2.22, "In48–O122": 2.24, "In49–O127": 2.26, "O89–N251": 1.34, "Hf139–O220": 2.2, "Hf139–O250": 2.31, "Hf142–N251": 2.24, "Hf169–O218": 2.78}, "broken_bonds_angstrom": {"In2–O79": 3.37, "In3–O220": 3.4, "In7–O88": 3.61, "In8–O239": 3.09, "In17–O225": 2.88, "In21–O89": 3.13, "In23–O127": 3.1, "In24–O61": 3.05, "In39–O109": 3.1, "In46–O225": 3.83, "In47–O120": 3.46, "O129–Hf131": 3.07, "Hf139–O224": 3.43, "Hf166–O197": 2.98, "Hf169–O183": 3.15}, "largest_move_of_a_host_atom_angstrom": {"within 5 Å": 1.64, "beyond": 0.85}, "hirshfeld_spins": {"N251": 0.58, "O89": 0.24}, "hyperfine_couplings_MHz": [{"atom": "O89", "isotope": "O-17", "isotropic": -30.7, "principal_values": [-114.3, 9.3, 13.1]}, {"atom": "N251", "isotope": "N-14", "isotropic": 29.5, "principal_values": [-7.4, -3.7, 99.5]}, {"atom": "In38", "isotope": "In-115", "isotropic": 69.0, "principal_values": [60.9, 63.0, 83.0]}, {"atom": "In21", "isotope": "In-115", "isotropic": -29.5, "principal_values": [-47.9, -44.5, 3.8]}], "localised_orbitals": [{"eV": 0.2, "spin": "up", "filling": 1.0, "share_on_the_near_atoms": 0.79, "largest_shares": {"N251": 0.42, "O89": 0.21}}, {"eV": 0.25, "spin": "up", "filling": 1.0, "share_on_the_near_atoms": 0.84, "largest_shares": {"N251": 0.43, "O89": 0.25}}, {"eV": 0.5, "spin": "down", "filling": 1.0, "share_on_the_near_atoms": 0.82, "largest_shares": {"N251": 0.43, "O89": 0.2, "Hf142": 0.07}}, {"eV": 3.48, "spin": "down", "filling": 0.0, "share_on_the_near_atoms": 0.7, "largest_shares": {"N251": 0.37, "O89": 0.15}}], "included_correction_for_periodic_images_eV": 0.11}, {"charge": "0", "net_spin_moment_mu_B": 0, "atoms": [{"atom": "N251", "bonds_angstrom": {"O89": 1.471, "In21": 2.173, "In44": 2.199, "Hf142": 2.255}, "bond_angles_degrees": [63.2, 90.5, 109.1, 109.7, 117.5, 158.7], "iao_charge": -0.57}, {"atom": "F252", "bonds_angstrom": {"In12": 2.218, "In3": 2.234}, "bond_angles_degrees": [106.8], "iao_charge": -0.52}, {"atom": "In2", "bonds_angstrom": {"O223": 2.091, "O67": 2.104, "O54": 2.11, "O216": 2.222, "O73": 2.251, "O122": 2.409}, "iao_charge": 1.26, "iao_charge_in_the_clean_stack": 1.25}, {"atom": "O79", "bonds_angstrom": {"In8": 2.091, "In48": 2.105, "In4": 2.127}, "bond_angles_degrees": [97.4, 103.8, 131.7], "iao_charge": -0.83, "iao_charge_in_the_clean_stack": -0.79}, {"atom": "In3", "bonds_angstrom": {"O237": 2.051, "O217": 2.082, "O120": 2.121, "F252": 2.234, "O220": 2.281}, "iao_charge": 1.29, "iao_charge_in_the_clean_stack": 1.24}, {"atom": "O185", "bonds_angstrom": {"In13": 2.102, "Hf147": 2.131, "In47": 2.161}, "bond_angles_degrees": [97.4, 100.7, 105.0], "iao_charge": -0.8, "iao_charge_in_the_clean_stack": -0.82}, {"atom": "In7", "bonds_angstrom": {"O61": 2.079, "O115": 2.099, "O85": 2.136, "O84": 2.246, "O121": 2.306}, "iao_charge": 1.26, "iao_charge_in_the_clean_stack": 1.23}, {"atom": "O88", "bonds_angstrom": {"In47": 2.051, "In34": 2.223, "In46": 2.235, "In15": 2.291}, "bond_angles_degrees": [91.3, 98.6, 100.3, 109.1, 126.1, 126.8], "iao_charge": -0.82, "iao_charge_in_the_clean_stack": -0.82}], "new_bonds_angstrom": {"In2–O216": 2.22, "In3–F252": 2.23, "In8–O64": 2.16, "In12–F252": 2.22, "In17–O57": 2.34, "In21–O120": 2.29, "In21–N251": 2.17, "In29–O116": 2.38, "In35–O101": 2.37, "In38–O225": 2.13, "In44–N251": 2.2, "In46–O88": 2.24, "In48–O122": 2.23, "In49–O127": 2.29, "O89–N251": 1.47, "Hf138–O215": 2.69, "Hf139–O220": 2.35, "Hf139–O250": 2.34, "Hf142–N251": 2.26, "Hf162–O219": 2.55}, "broken_bonds_angstrom": {"In2–O79": 3.32, "In3–O185": 2.64, "In7–O88": 3.56, "In8–O239": 3.03, "In21–O89": 3.0, "In23–O127": 3.13, "In24–O61": 3.16, "In39–O109": 3.08, "In46–O225": 3.7, "In47–O120": 3.39, "O129–Hf147": 3.01, "Hf139–O224": 3.24, "Hf157–O181": 3.06, "Hf166–O197": 3.09, "Hf169–O183": 2.87}, "largest_move_of_a_host_atom_angstrom": {"within 5 Å": 1.23, "beyond": 1.04}, "localised_orbitals": [{"eV": 0.56, "spin": "both", "filling": 1.0, "share_on_the_near_atoms": 0.74, "largest_shares": {"N251": 0.42, "O89": 0.16, "O104": 0.09}}, {"eV": 1.19, "spin": "both", "filling": 1.0, "share_on_the_near_atoms": 0.88, "largest_shares": {"N251": 0.46, "O89": 0.2}}], "included_correction_for_periodic_images_eV": -0.01}, {"charge": "−1", "net_spin_moment_mu_B": 1, "atoms": [{"atom": "N251", "bonds_angstrom": {"In21": 2.077, "In12": 2.181, "In44": 2.185}, "bond_angles_degrees": [96.4, 99.5, 146.7], "iao_charge": -0.68}, {"atom": "F252", "bonds_angstrom": {"In44": 2.174, "In39": 2.287}, "bond_angles_degrees": [104.0], "iao_charge": -0.54}, {"atom": "In5", "bonds_angstrom": {"O202": 2.043, "O173": 2.115, "O239": 2.118, "O104": 2.186, "O89": 2.239}, "iao_charge": 1.23, "iao_charge_in_the_clean_stack": 1.2}, {"atom": "O61", "bonds_angstrom": {"In12": 2.087, "In7": 2.1, "In24": 2.198}, "bond_angles_degrees": [92.7, 102.8, 138.5], "iao_charge": -0.85, "iao_charge_in_the_clean_stack": -0.83}, {"atom": "O128", "bonds_angstrom": {"In30": 2.076, "In51": 2.134, "In11": 2.147}, "bond_angles_degrees": [90.3, 128.6, 130.3], "iao_charge": -0.81, "iao_charge_in_the_clean_stack": -0.82}, {"atom": "In17", "bonds_angstrom": {"O91": 2.028, "O203": 2.093, "O225": 2.157, "O120": 2.175, "O102": 2.188}, "iao_charge": 1.21, "iao_charge_in_the_clean_stack": 1.19}, {"atom": "O126", "bonds_angstrom": {"Hf146": 2.009, "In38": 2.178, "Hf156": 2.231}, "bond_angles_degrees": [99.3, 121.4, 129.8], "iao_charge": -0.79, "iao_charge_in_the_clean_stack": -0.77}, {"atom": "In19", "bonds_angstrom": {"O92": 2.067, "O101": 2.113, "O125": 2.135, "O58": 2.162, "O213": 2.253}, "iao_charge": 1.21, "iao_charge_in_the_clean_stack": 1.22}], "new_bonds_angstrom": {"In5–O89": 2.24, "In5–O104": 2.19, "In12–N251": 2.18, "In21–N251": 2.08, "In23–O78": 2.2, "In28–O125": 2.37, "In30–O220": 2.1, "In33–O80": 2.48, "In38–O126": 2.18, "In39–F252": 2.29, "In41–O86": 2.27, "In44–O111": 2.25, "In44–O117": 2.33, "In44–N251": 2.19, "In44–F252": 2.17, "Hf138–O227": 2.56, "Hf139–O250": 2.3, "Hf141–O174": 2.34}, "broken_bonds_angstrom": {"In5–O61": 3.35, "In5–O128": 3.83, "In17–O126": 2.89, "In19–O209": 2.73, "In20–O117": 2.96, "In21–O220": 4.32, "In23–O96": 2.69, "In23–O111": 2.99, "In24–O174": 3.49, "In30–O70": 2.65, "In30–O86": 3.08, "In37–O80": 2.74, "In39–O125": 3.21, "In42–O81": 2.84, "In44–O112": 3.22, "In44–O239": 3.73, "O98–Hf169": 2.85, "O129–Hf147": 3.12, "Hf166–O197": 3.05}, "largest_move_of_a_host_atom_angstrom": {"within 5 Å": 1.95, "beyond": 0.88}, "hirshfeld_spins": {"N251": 0.77}, "hyperfine_couplings_MHz": [{"atom": "In21", "isotope": "In-115", "isotropic": -297.5, "principal_values": [-303.6, -301.5, -287.5]}, {"atom": "F252", "isotope": "F-19", "isotropic": 100.3, "principal_values": [40.6, 43.0, 217.4]}, {"atom": "In29", "isotope": "In-115", "isotropic": -155.8, "principal_values": [-161.9, -159.8, -145.7]}, {"atom": "In12", "isotope": "In-115", "isotropic": -126.1, "principal_values": [-130.7, -129.1, -118.3]}], "localised_orbitals": [{"eV": -0.02, "spin": "down", "filling": 1.0, "share_on_the_near_atoms": 0.49, "largest_shares": {"N251": 0.21, "O111": 0.09, "O113": 0.04, "O190": 0.04}}, {"eV": 0.2, "spin": "down", "filling": 1.0, "share_on_the_near_atoms": 0.64, "largest_shares": {"N251": 0.33, "O61": 0.14, "O107": 0.07, "O202": 0.07}}, {"eV": 2.82, "spin": "down", "filling": 0.0, "share_on_the_near_atoms": 0.77, "largest_shares": {"N251": 0.53}}], "included_correction_for_periodic_images_eV": -0.04}, {"charge": "−2", "net_spin_moment_mu_B": 0, "atoms": [{"atom": "N251", "bonds_angstrom": {"In21": 2.061, "In12": 2.145, "In44": 2.148, "In29": 2.186}, "bond_angles_degrees": [94.3, 96.3, 99.9, 108.8, 119.7, 132.8], "iao_charge": -0.97}, {"atom": "F252", "bonds_angstrom": {"In44": 2.177, "In39": 2.245}, "bond_angles_degrees": [107.6], "iao_charge": -0.54}, {"atom": "In5", "bonds_angstrom": {"O202": 2.045, "O173": 2.135, "O239": 2.141, "O104": 2.169, "O89": 2.244, "O112": 2.49}, "iao_charge": 1.23, "iao_charge_in_the_clean_stack": 1.2}, {"atom": "O61", "bonds_angstrom": {"In12": 2.104, "In7": 2.123, "In24": 2.176}, "bond_angles_degrees": [94.0, 101.9, 143.2], "iao_charge": -0.85, "iao_charge_in_the_clean_stack": -0.83}, {"atom": "O128", "bonds_angstrom": {"In30": 2.088, "In51": 2.136, "In11": 2.147}, "bond_angles_degrees": [90.2, 128.4, 129.4], "iao_charge": -0.81, "iao_charge_in_the_clean_stack": -0.82}, {"atom": "In12", "bonds_angstrom": {"O220": 2.068, "O61": 2.104, "N251": 2.145, "O111": 2.188, "O107": 2.227}, "iao_charge": 1.17, "iao_charge_in_the_clean_stack": 1.23}, {"atom": "O87", "bonds_angstrom": {"In29": 2.05, "In47": 2.062, "In15": 2.097}, "bond_angles_degrees": [102.7, 110.6, 138.8], "iao_charge": -0.83, "iao_charge_in_the_clean_stack": -0.82}, {"atom": "In17", "bonds_angstrom": {"O91": 2.03, "O203": 2.107, "O225": 2.174, "O120": 2.178, "O102": 2.179}, "iao_charge": 1.21, "iao_charge_in_the_clean_stack": 1.19}], "new_bonds_angstrom": {"In5–O89": 2.24, "In5–O104": 2.17, "In5–O112": 2.49, "In12–N251": 2.15, "In21–N251": 2.06, "In23–O78": 2.24, "In28–O125": 2.36, "In29–N251": 2.19, "In30–O220": 2.1, "In33–O80": 2.45, "In38–O126": 2.17, "In39–F252": 2.25, "In41–O86": 2.26, "In44–O111": 2.21, "In44–O117": 2.48, "In44–N251": 2.15, "In44–F252": 2.18, "Hf138–O227": 2.59, "Hf139–O250": 2.44, "Hf141–O174": 2.39}, "broken_bonds_angstrom": {"In5–O61": 3.48, "In5–O128": 3.91, "In12–O87": 2.74, "In17–O126": 2.96, "In19–O209": 2.77, "In20–O117": 2.92, "In21–O220": 4.24, "In23–O111": 2.96, "In24–O174": 3.49, "In30–O70": 2.6, "In30–O86": 3.1, "In37–O80": 2.79, "In39–O125": 3.24, "In42–O81": 2.82, "In44–O112": 3.18, "In44–O239": 3.81, "In46–O225": 2.8, "O129–Hf147": 3.16, "Hf166–O197": 2.99}, "largest_move_of_a_host_atom_angstrom": {"within 5 Å": 2.01, "beyond": 0.86}, "localised_orbitals": [{"eV": 0.24, "spin": "both", "filling": 1.0, "share_on_the_near_atoms": 0.62, "largest_shares": {"N251": 0.26, "O87": 0.09, "O61": 0.05, "O111": 0.05}}, {"eV": 0.44, "spin": "both", "filling": 1.0, "share_on_the_near_atoms": 0.79, "largest_shares": {"N251": 0.46, "O111": 0.08}}, {"eV": 0.57, "spin": "both", "filling": 1.0, "share_on_the_near_atoms": 0.76, "largest_shares": {"N251": 0.43}}], "included_correction_for_periodic_images_eV": 0.04}], "higher_forms_with_the_passivant": {"charge +6": {"HSE06": [{"eV_higher": 0.1, "net_spin_moment_mu_B": 0, "new_bonds_angstrom": {"In2–O216": 2.32, "In5–O107": 2.13, "In8–O64": 2.33, "In8–F252": 2.22, "In12–O84": 2.34, "In12–O96": 2.24, "In13–O115": 2.21, "In15–F252": 2.36, "In16–O184": 2.2, "In23–O78": 2.24, "In23–F252": 2.35, "In24–O197": 2.18, "In29–O91": 2.21, "In29–O116": 2.42, "In44–O89": 2.38, "In44–O202": 2.11, "In49–O54": 2.25, "In50–O240": 2.09, "In51–O61": 2.26, "O96–N251": 1.25, "O111–N251": 1.2, "Hf138–O227": 2.38, "Hf168–O244": 2.54, "O220–N251": 1.27}, "broken_bonds_angstrom": {"In1–O91": 2.8, "In5–O239": 3.71, "In7–O84": 2.72, "In8–O96": 4.57, "In8–O112": 2.6, "In8–O115": 3.72, "In12–O111": 3.11, "In12–O220": 3.77, "In14–O54": 3.39, "In15–O96": 3.7, "In15–O111": 4.66, "In23–O96": 3.96, "In23–O111": 4.17, "In24–O61": 4.0, "In24–O202": 3.4, "In29–O87": 2.79, "In37–O240": 3.29, "In39–O109": 2.71, "In42–O81": 2.84, "In44–O96": 3.76, "In49–O194": 2.6, "In51–O111": 2.87, "O107–Hf139": 2.93, "O129–Hf131": 3.11, "Hf138–O184": 2.98, "Hf166–O197": 3.36, "Hf169–O183": 3.53}}], "r²SCAN": [{"eV_higher": 0.06, "net_spin_moment_mu_B": 0, "new_bonds_angstrom": {"In2–O216": 2.28, "In5–O107": 2.13, "In8–O64": 2.44, "In12–O96": 2.34, "In12–F252": 2.05, "In13–O174": 2.23, "In16–O184": 2.25, "In21–F252": 2.16, "In23–O78": 2.19, "In24–O197": 2.19, "In29–O91": 2.22, "In44–O89": 2.41, "In44–O202": 2.15, "In48–O122": 2.43, "In49–O54": 2.27, "In50–O240": 2.11, "In51–O61": 2.24, "O96–N251": 1.25, "O111–N251": 1.22, "Hf138–O227": 2.39, "O220–N251": 1.29}, "broken_bonds_angstrom": {"In1–O91": 2.81, "In2–O79": 2.9, "In5–O239": 4.24, "In8–O96": 5.09, "In12–O111": 3.24, "In12–O220": 3.2, "In13–O90": 2.83, "In14–O54": 3.43, "In15–O96": 3.74, "In15–O111": 5.01, "In23–O96": 3.26, "In23–O111": 4.33, "In24–O61": 3.9, "In24–O202": 3.6, "In29–O87": 2.55, "In37–O240": 3.1, "In39–O109": 2.73, "In42–O81": 2.76, "In44–O96": 4.13, "In49–O194": 2.56, "In51–O111": 2.8, "O107–Hf139": 2.9, "O129–Hf131": 3.17, "Hf138–O184": 2.93, "Hf166–O197": 3.38, "Hf169–O183": 3.58}}]}, "charge +5": {"HSE06": [{"eV_higher": 0.07, "net_spin_moment_mu_B": 1, "new_bonds_angstrom": {"In2–O216": 2.25, "In5–O107": 2.14, "In8–O64": 2.4, "In12–O96": 2.13, "In12–F252": 2.11, "In13–O174": 2.22, "In16–O184": 2.24, "In21–F252": 2.16, "In23–O78": 2.19, "In24–O197": 2.2, "In29–O91": 2.21, "In44–O89": 2.45, "In44–O202": 2.1, "In49–O54": 2.24, "In50–O240": 2.09, "In51–O61": 2.23, "O96–N251": 1.31, "O111–N251": 1.28, "Hf138–O227": 2.36, "Hf168–O244": 2.53, "O220–N251": 1.35}, "broken_bonds_angstrom": {"In1–O91": 2.89, "In2–O79": 2.98, "In5–O239": 4.25, "In8–O96": 5.16, "In12–O111": 2.92, "In12–O220": 3.12, "In13–O90": 2.9, "In14–O54": 3.39, "In15–O96": 3.66, "In15–O111": 5.0, "In19–O209": 2.76, "In23–O96": 3.25, "In23–O111": 4.51, "In24–O61": 3.85, "In24–O202": 3.6, "In29–O87": 2.56, "In37–O240": 3.27, "In39–O109": 2.93, "In42–O81": 2.84, "In44–O96": 4.14, "In49–O194": 2.77, "In51–O111": 2.81, "O107–Hf139": 2.92, "O129–Hf131": 3.18, "Hf138–O184": 2.98, "Hf166–O197": 3.35, "Hf169–O183": 3.54}}], "r²SCAN": [{"eV_higher": 0.11, "net_spin_moment_mu_B": 1, "new_bonds_angstrom": {"In2–O216": 2.28, "In5–O107": 2.13, "In8–O64": 2.45, "In12–O96": 2.16, "In12–F252": 2.09, "In13–O174": 2.31, "In16–O184": 2.25, "In21–F252": 2.18, "In23–O78": 2.21, "In24–O197": 2.23, "In29–O91": 2.27, "In44–O89": 2.4, "In44–O202": 2.13, "In49–O54": 2.28, "In50–O240": 2.11, "In51–O61": 2.25, "O96–N251": 1.32, "O111–N251": 1.29, "Hf138–O227": 2.39, "O220–N251": 1.37}, "broken_bonds_angstrom": {"In1–O91": 2.84, "In2–O79": 2.87, "In5–O239": 4.28, "In8–O96": 5.04, "In12–O111": 2.95, "In12–O220": 3.04, "In13–O90": 2.64, "In14–O54": 3.42, "In15–O96": 3.59, "In15–O111": 4.89, "In23–O96": 3.18, "In23–O111": 4.42, "In24–O61": 3.83, "In24–O202": 3.55, "In37–O240": 3.13, "In39–O109": 2.68, "In42–O81": 2.78, "In44–O96": 4.15, "In49–O194": 2.57, "In51–O111": 2.7, "O107–Hf139": 2.85, "O129–Hf131": 3.15, "Hf138–O184": 2.91, "Hf166–O197": 3.35, "Hf169–O183": 3.56}}]}, "charge +4": {"HSE06": [{"eV_higher": 0.24, "net_spin_moment_mu_B": 0, "new_bonds_angstrom": {"In2–O216": 2.3, "In12–F252": 2.28, "In13–O174": 2.21, "In16–O184": 2.23, "In21–F252": 2.23, "In23–O78": 2.21, "In44–F252": 2.36, "In51–O61": 2.36, "O111–N251": 1.24, "Hf138–O227": 2.34, "Hf168–O244": 2.52, "O220–N251": 1.26}, "broken_bonds_angstrom": {"In2–O79": 3.0, "In13–O90": 2.91, "In15–O111": 3.34, "In19–O209": 2.69, "In20–O117": 2.95, "In21–O220": 3.05, "In23–O96": 3.23, "In23–O111": 3.03, "In24–O61": 3.43, "In39–O109": 2.92, "In42–O81": 2.83, "In51–O111": 2.94, "O113–Hf142": 2.87, "O129–Hf131": 3.15, "Hf138–O184": 3.09, "Hf169–O183": 3.04}}, {"eV_higher": 0.53, "net_spin_moment_mu_B": 0, "new_bonds_angstrom": {"In2–O216": 2.28, "In5–O107": 2.03, "In8–O64": 2.31, "In12–O96": 2.25, "In12–F252": 2.21, "In15–O61": 2.25, "In16–O184": 2.28, "In21–F252": 2.24, "In23–O78": 2.16, "In24–O197": 2.28, "In29–F252": 2.31, "In38–O225": 2.5, "In44–O89": 2.33, "In44–O202": 2.15, "In48–O122": 2.38, "In49–O54": 2.31, "In50–O240": 2.14, "In51–O61": 2.13, "O96–N251": 1.25, "O111–N251": 1.23, "Hf138–O227": 2.35, "Hf139–O220": 2.39, "Hf168–O244": 2.55}, "broken_bonds_angstrom": {"In2–O79": 3.02, "In5–O61": 2.84, "In5–O239": 4.17, "In7–O61": 2.62, "In8–O96": 4.84, "In14–O54": 3.43, "In15–O96": 3.27, "In15–O111": 4.47, "In19–O209": 2.77, "In20–O117": 2.86, "In23–O96": 3.01, "In23–O111": 4.21, "In24–O61": 4.03, "In24–O202": 3.67, "In37–O240": 3.1, "In39–O109": 2.94, "In42–O81": 2.82, "In44–O96": 3.83, "In46–O225": 3.38, "In51–O111": 2.99, "O107–Hf139": 3.03, "O129–Hf131": 3.13, "Hf138–O184": 2.92, "Hf166–O197": 3.47, "Hf169–O183": 3.64}}], "r²SCAN": [{"eV_higher": 0.18, "net_spin_moment_mu_B": 0, "new_bonds_angstrom": {"In2–O216": 2.33, "In12–F252": 2.27, "In13–O174": 2.29, "In16–O184": 2.23, "In21–F252": 2.23, "In23–O78": 2.28, "In44–F252": 2.34, "In48–O122": 2.43, "In51–O61": 2.39, "O111–N251": 1.25, "Hf138–O227": 2.39, "O220–N251": 1.28}, "broken_bonds_angstrom": {"In2–O79": 2.87, "In13–O90": 2.67, "In15–O111": 3.39, "In20–O117": 2.72, "In21–O220": 2.95, "In23–O96": 2.98, "In23–O111": 2.97, "In24–O61": 3.41, "In39–O109": 2.69, "In42–O81": 2.76, "In51–O111": 2.91, "O129–Hf131": 3.06, "Hf138–O184": 3.04, "Hf169–O183": 2.94}}, {"eV_higher": 0.25, "net_spin_moment_mu_B": 0, "new_bonds_angstrom": {"In2–O216": 2.4, "In12–F252": 2.14, "In13–O174": 2.22, "In16–O184": 2.24, "In21–F252": 2.17, "In23–O78": 2.28, "In29–O91": 2.29, "In29–O116": 2.41, "In44–F252": 2.31, "In51–O61": 2.36, "O111–N251": 1.26, "Hf138–O227": 2.42, "O220–N251": 1.27}, "broken_bonds_angstrom": {"In2–O79": 2.77, "In12–O220": 2.97, "In13–O90": 2.93, "In15–O111": 3.85, "In18–O91": 2.71, "In20–O117": 2.7, "In21–O220": 2.54, "In23–O96": 2.99, "In23–O111": 3.43, "In24–O61": 3.48, "In51–O111": 2.54, "O129–Hf131": 3.08, "Hf138–O184": 2.98, "Hf166–O197": 2.91, "Hf169–O183": 3.2}}, {"eV_higher": 0.39, "net_spin_moment_mu_B": 0, "new_bonds_angstrom": {"In12–F252": 2.31, "In13–O174": 2.23, "In16–O184": 2.29, "In21–F252": 2.19, "In23–O78": 2.24, "In29–O91": 2.25, "In29–O106": 2.28, "In29–O116": 2.21, "In29–O201": 2.41, "In29–N251": 2.42, "In44–O117": 2.27, "In44–F252": 2.3, "O87–N251": 1.24, "O112–N251": 1.25, "Hf138–O227": 2.45}, "broken_bonds_angstrom": {"In12–O87": 3.22, "In13–O90": 2.7, "In20–O117": 2.93, "In23–O96": 2.67, "In23–O111": 3.07, "In29–O87": 3.29, "In29–O112": 3.21, "In44–O112": 2.92, "Hf138–O184": 2.87}}, {"eV_higher": 0.44, "net_spin_moment_mu_B": 0, "new_bonds_angstrom": {"In2–O216": 2.3, "In5–O107": 2.05, "In8–O64": 2.34, "In12–O96": 2.25, "In12–F252": 2.18, "In15–O61": 2.3, "In16–O184": 2.27, "In21–F252": 2.23, "In23–O78": 2.2, "In24–O197": 2.28, "In29–F252": 2.32, "In38–O225": 2.49, "In44–O89": 2.29, "In44–O202": 2.2, "In48–O122": 2.43, "In49–O54": 2.31, "In50–O240": 2.15, "In51–O61": 2.18, "O96–N251": 1.27, "O111–N251": 1.24, "Hf138–O227": 2.38, "Hf139–O220": 2.35}, "broken_bonds_angstrom": {"In2–O79": 2.92, "In5–O61": 2.6, "In5–O239": 4.21, "In7–O61": 2.61, "In8–O96": 4.78, "In14–O54": 3.42, "In15–O96": 3.23, "In15–O111": 4.49, "In23–O96": 2.93, "In23–O111": 4.21, "In24–O61": 3.96, "In24–O202": 3.65, "In37–O240": 2.97, "In39–O109": 2.72, "In42–O81": 2.76, "In44–O96": 3.87, "In46–O225": 3.4, "In51–O111": 3.05, "O107–Hf139": 2.92, "O129–Hf131": 3.11, "Hf138–O184": 2.88, "Hf166–O197": 3.49, "Hf169–O183": 3.66}}, {"eV_higher": 0.52, "net_spin_moment_mu_B": 0, "new_bonds_angstrom": {"In2–O216": 2.39, "In12–N251": 2.28, "In12–F252": 2.2, "In13–O174": 2.24, "In16–O184": 2.23, "In21–F252": 2.2, "In23–O78": 2.26, "In29–O91": 2.31, "In29–O116": 2.4, "In44–F252": 2.31, "In51–O61": 2.34, "O111–N251": 1.21, "Hf138–O227": 2.41, "O220–N251": 1.29}, "broken_bonds_angstrom": {"In2–O79": 2.78, "In12–O111": 2.95, "In12–O220": 3.19, "In13–O90": 2.84, "In15–O111": 4.1, "In18–O91": 2.62, "In20–O117": 2.72, "In23–O96": 3.0, "In23–O111": 3.15, "In24–O61": 3.53, "In51–O111": 2.95, "O129–Hf131": 3.03, "Hf138–O184": 3.01, "Hf169–O183": 3.06}}, {"eV_higher": 0.57, "net_spin_moment_mu_B": 0, "new_bonds_angstrom": {"In2–O216": 2.33, "In3–N251": 2.46, "In12–F252": 2.22, "In13–O174": 2.18, "In21–F252": 2.19, "In28–O248": 2.29, "In34–O64": 2.14, "In42–O209": 2.31, "In44–F252": 2.34, "In48–O122": 2.38, "Hf139–O250": 2.44, "O220–N251": 1.22, "O226–N251": 1.27}, "broken_bonds_angstrom": {"In2–O79": 2.79, "In3–O220": 3.13, "In8–O112": 2.89, "In13–O90": 2.85, "In21–O220": 4.23, "In24–O174": 2.63, "In28–O67": 3.53, "In34–O86": 2.92, "In34–O226": 2.98, "In36–O209": 2.69, "In48–O64": 2.92, "O113–Hf142": 3.01, "O129–Hf131": 3.04, "Hf169–O183": 2.96}}, {"eV_higher": 0.66, "net_spin_moment_mu_B": 0, "new_bonds_angstrom": {"In3–N251": 2.26, "In13–O174": 2.21, "In16–O184": 2.38, "In21–F252": 2.19, "In30–O233": 2.29, "In44–F252": 2.31, "O128–N251": 1.25, "Hf138–O227": 2.48, "O220–N251": 1.26}, "broken_bonds_angstrom": {"In3–O220": 2.97, "In5–O128": 3.33, "In9–O71": 3.03, "In11–O128": 4.2, "In13–O90": 2.89, "In19–O213": 2.6, "In21–O220": 2.58, "In24–O61": 3.24, "In37–O83": 3.02, "In39–O117": 3.13, "In45–O233": 3.59, "In51–O128": 3.05, "O113–Hf142": 2.84, "O129–Hf131": 3.08, "Hf169–O183": 3.1}}, {"eV_higher": 1.27, "net_spin_moment_mu_B": 0, "new_bonds_angstrom": {"In2–O216": 2.44, "In5–O107": 2.08, "In8–O64": 2.3, "In8–F252": 2.27, "In12–O96": 2.05, "In13–O115": 2.21, "In15–O61": 2.44, "In15–F252": 2.32, "In16–O184": 2.23, "In21–O96": 2.19, "In23–O78": 2.32, "In23–F252": 2.28, "In24–O197": 2.28, "In29–O91": 2.24, "In31–O185": 2.46, "In42–O209": 2.32, "In44–O89": 2.44, "In44–O202": 2.18, "In49–O54": 2.29, "In50–O240": 2.12, "In51–O61": 2.26, "O96–N251": 1.53, "O111–N251": 1.34, "Hf138–O227": 2.43, "O220–N251": 1.41}, "broken_bonds_angstrom": {"In1–O91": 2.79, "In5–O239": 4.1, "In8–O96": 4.38, "In8–O115": 3.65, "In12–O220": 3.51, "In13–O56": 2.59, "In14–O54": 3.42, "In15–O96": 3.99, "In15–O111": 4.18, "In23–O96": 4.18, "In23–O111": 4.06, "In24–O61": 3.91, "In24–O202": 3.6, "In37–O240": 3.08, "In42–O81": 2.84, "In44–O96": 3.18, "In51–O111": 2.77, "O107–Hf139": 2.92, "O129–Hf131": 3.04, "Hf138–O184": 2.85, "Hf147–O185": 2.98, "Hf166–O197": 3.34, "Hf169–O183": 3.54}}]}, "charge +3": {"r²SCAN": [{"eV_higher": 0.22, "net_spin_moment_mu_B": 1, "new_bonds_angstrom": {"In2–O216": 2.38, "In12–F252": 2.3, "In16–O184": 2.3, "In21–F252": 2.21, "In44–F252": 2.3, "O111–N251": 1.36, "Hf138–O227": 2.52, "O220–N251": 1.4}, "broken_bonds_angstrom": {"In2–O79": 2.74, "In15–O111": 3.27, "In23–O111": 2.9, "In24–O61": 3.01, "Hf138–O184": 2.89}}, {"eV_higher": 0.42, "net_spin_moment_mu_B": 1, "new_bonds_angstrom": {"In12–N251": 2.18, "In12–F252": 2.21, "In16–O184": 2.23, "In21–F252": 2.18, "In23–O78": 2.32, "In29–O91": 2.42, "In29–O116": 2.4, "In44–F252": 2.31, "In51–O61": 2.43, "O111–N251": 1.3, "Hf138–O227": 2.44, "O220–N251": 1.39}, "broken_bonds_angstrom": {"In12–O111": 2.7, "In12–O220": 3.12, "In15–O111": 3.94, "In23–O96": 2.8, "In23–O111": 3.21, "In24–O61": 3.34, "In42–O81": 2.76, "Hf138–O184": 3.01}}, {"eV_higher": 0.6, "net_spin_moment_mu_B": 1, "new_bonds_angstrom": {"In12–F252": 2.25, "In13–O174": 2.24, "In16–O184": 2.3, "In21–F252": 2.16, "In23–O78": 2.31, "In29–O91": 2.27, "In29–O106": 2.33, "In29–O116": 2.19, "In29–N251": 2.28, "In44–O117": 2.42, "In44–F252": 2.27, "O87–N251": 1.33, "O112–N251": 1.35, "Hf138–O227": 2.5}, "broken_bonds_angstrom": {"In12–O87": 3.11, "In13–O90": 2.74, "In20–O117": 2.81, "In23–O111": 2.98, "In29–O87": 3.23, "In29–O112": 3.19, "In44–O112": 2.63, "Hf138–O184": 2.85}}, {"eV_higher": 1.04, "net_spin_moment_mu_B": 1, "new_bonds_angstrom": {"In2–O216": 2.38, "In3–N251": 2.39, "In12–N251": 2.52, "In12–F252": 2.31, "In13–O174": 2.29, "In21–F252": 2.24, "In44–F252": 2.32, "Hf139–O250": 2.53, "O220–N251": 1.16}, "broken_bonds_angstrom": {"In2–O79": 2.76, "In3–O220": 3.12, "In8–O112": 2.61, "In12–O220": 3.19, "In21–O220": 3.1, "O113–Hf142": 3.06, "O129–Hf131": 3.07, "Hf169–O183": 2.84}}]}, "charge +2": {"r²SCAN": [{"eV_higher": 0.06, "net_spin_moment_mu_B": 0, "new_bonds_angstrom": {"In2–O216": 2.36, "In3–O111": 2.23, "In5–O107": 2.33, "In5–O111": 2.2, "In12–N251": 2.17, "In12–F252": 2.16, "In13–O174": 2.34, "In16–O184": 2.4, "In21–F252": 2.19, "In24–O197": 2.5, "In29–O91": 2.24, "In44–F252": 2.25, "In51–O61": 2.22, "O111–N251": 1.44, "Hf138–O227": 2.51, "O220–N251": 1.45}, "broken_bonds_angstrom": {"In1–O91": 2.56, "In2–O79": 2.8, "In5–O239": 4.51, "In8–O96": 3.73, "In12–O111": 2.85, "In12–O220": 3.01, "In13–O90": 2.62, "In15–O111": 5.21, "In18–O91": 2.86, "In23–O111": 4.84, "In24–O61": 3.66, "In51–O111": 3.32, "O129–Hf131": 3.05, "Hf166–O197": 3.0, "Hf169–O183": 3.29}}, {"eV_higher": 0.1, "net_spin_moment_mu_B": 0, "new_bonds_angstrom": {"In3–N251": 2.18, "In12–F252": 2.26, "In13–O174": 2.22, "In21–N251": 2.33, "In21–F252": 2.21, "In29–O116": 2.43, "In44–F252": 2.3, "O220–N251": 1.22}, "broken_bonds_angstrom": {"In3–O220": 2.7, "In13–O90": 2.89, "In21–O220": 3.23}}, {"eV_higher": 0.42, "net_spin_moment_mu_B": 0, "new_bonds_angstrom": {"In2–O216": 2.39, "In12–F252": 2.32, "In16–O184": 2.33, "In21–F252": 2.21, "In44–F252": 2.33, "O111–N251": 1.31, "Hf138–O227": 2.53, "O220–N251": 1.35}, "broken_bonds_angstrom": {"In2–O79": 2.74, "In15–O111": 3.28, "In21–O220": 2.59, "In23–O111": 2.83, "In24–O61": 3.02, "In51–O111": 2.65, "Hf138–O184": 2.85}}]}, "charge +1": {"HSE06": [{"eV_higher": 0.28, "net_spin_moment_mu_B": 1, "new_bonds_angstrom": {"In2–O216": 2.26, "In3–F252": 2.18, "In8–O64": 2.16, "In12–F252": 2.22, "In13–O174": 2.48, "In17–O57": 2.27, "In21–O120": 2.22, "In21–N251": 2.44, "In35–O101": 2.45, "In38–O225": 2.16, "In44–N251": 2.37, "In46–O88": 2.28, "In48–O122": 2.29, "O89–N251": 1.34, "Hf139–O220": 2.2, "Hf139–O250": 2.32, "Hf142–N251": 2.26}, "broken_bonds_angstrom": {"In2–O79": 3.24, "In3–O220": 3.14, "In7–O88": 3.57, "In8–O239": 3.09, "In21–O89": 3.1, "In24–O61": 3.02, "In46–O225": 3.72, "In47–O120": 3.46, "O129–Hf147": 2.96, "Hf139–O224": 3.25, "Hf166–O197": 3.1}}], "r²SCAN": [{"eV_higher": 0.04, "net_spin_moment_mu_B": 1, "new_bonds_angstrom": {"In2–O216": 2.29, "In3–F252": 2.18, "In8–O64": 2.18, "In12–F252": 2.23, "In17–O57": 2.3, "In21–O120": 2.23, "In21–N251": 2.44, "In35–O101": 2.42, "In38–O225": 2.16, "In44–N251": 2.36, "In46–O88": 2.29, "In48–O122": 2.33, "O89–N251": 1.36, "Hf139–O220": 2.2, "Hf139–O250": 2.31, "Hf142–N251": 2.26}, "broken_bonds_angstrom": {"In2–O79": 3.13, "In3–O220": 3.09, "In7–O88": 3.54, "In8–O239": 3.06, "In21–O89": 3.12, "In24–O61": 3.03, "In46–O225": 3.72, "In47–O120": 3.45, "O129–Hf147": 2.88, "Hf139–O224": 3.22, "Hf166–O197": 3.04}}, {"eV_higher": 0.23, "net_spin_moment_mu_B": 1, "new_bonds_angstrom": {"In2–O216": 2.3, "In3–F252": 2.32, "In5–F252": 2.27, "In8–O64": 2.21, "In12–F252": 2.29, "In17–O57": 2.39, "In21–O120": 2.28, "In21–N251": 2.41, "In29–O116": 2.38, "In35–O101": 2.43, "In38–O225": 2.17, "In44–N251": 2.39, "In46–O88": 2.3, "In48–O122": 2.33, "O89–N251": 1.36}, "broken_bonds_angstrom": {"In2–O79": 3.05, "In7–O88": 3.43, "In8–O239": 2.99, "In21–O89": 3.06, "In21–O113": 2.9, "In24–O61": 2.86, "In46–O225": 3.68, "In47–O120": 3.22, "O129–Hf147": 3.02}}, {"eV_higher": 0.9, "net_spin_moment_mu_B": 1, "new_bonds_angstrom": {"In2–O216": 2.36, "In8–O64": 2.18, "In17–O57": 2.47, "In21–O120": 2.28, "In21–F252": 2.13, "In29–O116": 2.3, "In38–O225": 2.18, "In39–F252": 2.23, "In44–N251": 2.35, "In46–O88": 2.36, "In48–O122": 2.37, "O89–N251": 1.37}, "broken_bonds_angstrom": {"In2–O79": 2.9, "In7–O88": 3.37, "In8–O239": 3.05, "In21–O89": 3.27, "In21–O113": 3.49, "In46–O225": 3.65, "In47–O120": 3.21, "O129–Hf147": 3.03}}, {"eV_higher": 2.92, "net_spin_moment_mu_B": 1, "new_bonds_angstrom": {"In12–N251": 2.16, "In13–O174": 2.3, "In21–N251": 2.23, "In29–O91": 2.23, "In29–F252": 2.25, "In44–N251": 2.26, "Hf142–F252": 2.53, "N251–F252": 1.42}, "broken_bonds_angstrom": {"In13–O90": 2.75, "In21–O113": 2.75}}]}, "charge 0": {"r²SCAN": [{"eV_higher": 1.29, "net_spin_moment_mu_B": 2, "new_bonds_angstrom": {"In3–F252": 2.23, "In5–O89": 2.22, "In5–O104": 2.26, "In5–O112": 2.43, "In12–N251": 2.22, "In16–O184": 2.45, "In21–N251": 2.23, "In21–F252": 2.16, "In23–O78": 2.19, "In29–N251": 2.5, "In30–O220": 2.08, "In33–O80": 2.41, "In38–O126": 2.2, "In41–O86": 2.28, "In44–O111": 2.1, "In44–O117": 2.18, "In52–O128": 2.43, "Hf138–O227": 2.55, "Hf139–O250": 2.33, "Hf141–O174": 2.34}, "broken_bonds_angstrom": {"In3–O185": 2.68, "In5–O61": 3.43, "In5–O128": 4.05, "In17–O126": 2.87, "In20–O117": 3.1, "In21–O220": 4.5, "In23–O96": 2.8, "In23–O111": 3.05, "In24–O174": 3.47, "In30–O86": 3.07, "In37–O80": 2.8, "In44–O112": 3.31, "In44–O239": 3.7, "O98–Hf169": 2.84, "O129–Hf147": 3.05, "Hf166–O197": 2.99}}, {"eV_higher": 2.01, "net_spin_moment_mu_B": 0, "new_bonds_angstrom": {"In12–N251": 2.14, "In13–O174": 2.27, "In21–N251": 2.11, "In29–O91": 2.24, "In29–F252": 2.18, "In44–N251": 2.15, "Hf142–F252": 2.41, "N251–F252": 1.49}, "broken_bonds_angstrom": {"In12–O87": 2.75, "In13–O90": 2.84, "In18–O91": 2.67, "In21–O113": 2.76}}]}, "charge −2": {"r²SCAN": [{"eV_higher": 0.29, "net_spin_moment_mu_B": 0, "new_bonds_angstrom": {"In3–F252": 2.16, "In5–O220": 2.18, "In12–N251": 2.12, "In21–N251": 2.1, "In21–F252": 2.19, "In29–N251": 2.19, "In33–O80": 2.43, "In44–N251": 2.15}, "broken_bonds_angstrom": {"In3–O185": 2.68, "In5–O239": 3.42, "In21–O220": 4.42, "In24–O61": 3.07, "In37–O80": 2.87, "In46–O225": 3.03, "O129–Hf147": 2.91}}, {"eV_higher": 0.38, "net_spin_moment_mu_B": 0, "new_bonds_angstrom": {"In3–F252": 2.22, "In12–N251": 2.17, "In21–N251": 2.12, "In21–F252": 2.2, "In29–N251": 2.19, "In30–O220": 2.22, "In44–N251": 2.14, "In46–F252": 2.36, "Hf139–O250": 2.44}, "broken_bonds_angstrom": {"In3–O185": 2.65, "In17–O126": 2.77, "In20–O117": 2.75, "In21–O220": 4.4, "In46–O225": 2.97}}]}}, "run_times": ["r²SCAN relaxation in our DFT code, 80 runs (250 to 251 atoms): 114 to 1,963 s each on 16 vCPUs (AMD EPYC, Intel Xeon, Intel Xeon 6975P-C, Intel Xeon Platinum 8259CL).", "search of the defect's forms with the learned potential PET-MAD, 6 runs (250 to 251 atoms): 306 to 754 s each on 16 vCPUs (AMD EPYC, Intel Xeon).", "r²SCAN single point with a search for lower states in our DFT code, 10 runs (250 to 251 atoms): 163 to 415 s each on 32 vCPUs (AMD EPYC, Intel Xeon).", "r²SCAN rough single points on the proposed forms in our DFT code, 14 runs (250 to 251 atoms): 154 to 645 s each on 16 vCPUs (AMD EPYC, AMD EPYC 9755, AMD EPYC 9R45, Intel Xeon).", "relaxations with a learned potential, and not DFT, 26 runs (250 to 251 atoms): 4 to 20 s each on one shared H100.", "r²SCAN relaxation in our DFT code, 63 runs (250 to 251 atoms): 14 to 73 s each on one H100.", "r²SCAN single point with a search for lower states in our DFT code, 22 runs (250 to 251 atoms): 17 to 53 s each on one H100.", "HSE06 relaxation in our DFT code, 4 runs (250 to 251 atoms): 23 to 29 s each on one H200.", "HSE06 single point with a search for lower states in our DFT code, 3 runs (250 to 251 atoms): 55 to 59 s each on one H200.", "HSE06 relaxation in our DFT code, 30 runs (250 to 251 atoms): 23 to 104 s each on one H100.", "HSE06 single point with a search for lower states in our DFT code, 22 runs (250 to 251 atoms): 55 to 175 s each on one H100.", "HSE06 relaxation in our DFT code, 2 runs (251 atoms): 521 to 1,113 s each on 32 vCPUs (AMD EPYC, Intel Xeon).", "HISS single point with a search for lower states in our DFT code, 12 runs (250 to 251 atoms): 69 to 97 s each on one H100.", "HISS single point with a search for lower states in our DFT code (250 atoms): 83 s on one H200.", "HISS single point with a search for lower states in our DFT code, 6 runs (250 atoms): 1,107 to 9,006 s each on 32 vCPUs (AMD EPYC, AMD EPYC 9755, Intel Xeon).", "TASK single point with a search for lower states in our DFT code, 12 runs (250 to 251 atoms): 18 to 28 s each on one H100.", "TASK single point with a search for lower states in our DFT code, 7 runs (250 atoms): 154 to 1,170 s each on 32 vCPUs (AMD EPYC, AMD EPYC 9755, Intel Xeon)."]}